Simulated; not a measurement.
{"formula": "C5H4O4N2", "space_group": "P2_1", "property": "spin–orbit splittings at the band edges", "method": {"name": "r²SCAN with spin–orbit coupling", "program": "dft", "known_error": "In our tests on 11 semiconductors with no atom heavier than tellurium, r²SCAN's split-off energies were typically 5% under the measured ones (in Carrier and Wei, arXiv:cond-mat/0403409), while its gaps are usually too narrow, and its spin splittings have had only one test against measurement (Sakano et al., arXiv:1205.3005)."}, "notes": ["The bands, and so the gap, were made self-consistent with spin–orbit coupling, with no atom moved.", "Coordinates of k are in the reciprocal axes of the conventional cell.", "The remaining notes are on the crystal's structure and ground state.", "In a crystal of molecules, the gap in r²SCAN+rVV10 was typically 35 to 45% narrower than by G₀W₀ in our tests."], "values": {"r²SCAN_gap_without_the_coupling_eV": 2.07, "r²SCAN_gap_with_the_coupling_eV": 2.07, "valence_top_at": "zone-boundary point k = (0, 0, 0.5)", "conduction_bottom_at": "near k = (0.5, 0.42, −0.5)", "valence_spin_splitting_meV": 0, "valence_spin_splitting_coefficient_α_eV_Å": "under 0.05", "conduction_spin_splitting_meV": 0}, "structure": {"cell": {"a": 6.27, "b": 4.582, "c": 10.293, "beta": 93.55}, "sites": [["C", "2a", 0.0301, 0, 0.2907], ["C", "2a", 0.0535, 0.2789, 0.6326], ["C", "2a", 0.1366, 0.5965, 0.7918], ["C", "2a", 0.1433, 0.8268, 0.8851], ["C", "2a", 0.2649, 0.2576, 0.6737], ["H", "2a", 0.0308, 0.6496, 0.4413], ["H", "2a", -0.0052, 0.9422, 0.8987], ["H", "2a", 0.1919, 0.081, 0.2945], ["H", "2a", 0.4432, 0.2119, 0.0473], ["O", "2a", 0.2957, 0.1317, 0.0282], ["O", "2a", 0.3192, 0.4471, 0.7704], ["O", "2a", 0.3682, 0.883, 0.5515], ["O", "2a", 0.4035, 0.5585, 0.2996], ["N", "2a", 0.3196, 0.9015, 0.9465], ["N", "2a", 0.4211, 0.0557, 0.6397]], "relaxed_in": "r²SCAN+rVV10", "starting_structure": "a measured one from the Crystallography Open Database"}, "ground_state": {"method": "r²SCAN+rVV10", "program": "dft", "energy_above_hull_meV_per_atom": 588, "magnetic_order": "none"}, "notes_on_the_results": {"notes": ["Without the coupling, neither edge is a threefold level that lies clear of the other bands, so no split-off energy is given.", "Spins at the valence edge: the band's two branches lie within 1 meV of each other. Near the zone-boundary point k = (0, 0, 0.5) they have no splitting that is linear in k, or one with a coefficient under 0.05 eV Å.", "Spins at the conduction edge: the band's two branches lie within 1 meV of each other. The edge lies 0.114 Å⁻¹ from the zone-boundary point k = (0.5, 0.5, −0.5), where time reversal makes them meet, and 12 meV lower than the band there. That is more than the splitting, so the edge has been moved by something else, and no linear coefficient describes it.", "The remaining notes are on the crystal's structure and ground state.", "Its volume ends 8% smaller than in the measured structure from which it began. The calculation leaves out thermal and zero-point expansion."]}, "run_times": {"this_property": ["r²SCAN single point (30 atoms, 36 k-points): 13 s on 4 vCPUs (Intel Xeon).", "r²SCAN single point (30 atoms, 120 k-points): 14 s on 16 vCPUs (Intel Xeon).", "r²SCAN single point with band energies, 3 runs (30 atoms, 36 k-points): from 5 s (bands at 15 k-points) to 14 s (bands at 65 k-points) on 16 vCPUs, summing to 32 s.", "r²SCAN+SOC single point with band energies (30 atoms, 36 k-points, with a search for the band edges over many further k-points): 82 s on 16 vCPUs (Intel Xeon).", "Together these used 35 vCPU-minutes."]}}